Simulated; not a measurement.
{"formula": "Si2ON2", "space_group": "Cmc2_1", "property": "the elastic constants, and the bulk, shear and Young's moduli", "method": {"name": "small strains, starting from the crystal as relaxed in RPBE", "program": "our DFT code", "run_in": "RPBE", "as_run": ["Our DFT code strained the relaxed crystal, in RPBE."], "in_general": "The cell is strained slightly along each independent direction, its atoms are relaxed, and the elastic constants are read from the stresses, in the ground state's own method and magnetic order. The moduli are Hill's means for a dense polycrystal at 0 K. They say how a perfect crystal gives at first, and nothing of when it yields or breaks. Our DFT code, VASP or ABINIT gives the forces and stresses, and our own scripts fit the constants to them. Outside our DFT code they also relax the atoms, and they correct VASP's stress for its cutoff."}, "notes": ["Our DFT code strained the relaxed crystal, in RPBE."], "structure": {"cell": {"a": 9.011, "b": 5.579, "c": 4.925}, "sites": [["Si", "8b", 0.1771, 0.1502, 0], ["O", "4a", 0, 0.2094, 0.0489], ["N", "8b", 0.2197, 0.1234, 0.6561]], "relaxed_in": "RPBE", "starting_structure": "a measured one from the Crystallography Open Database"}, "values": {"bulk_modulus_in_GPa": 133, "shear_modulus_in_GPa": 94, "Young's_modulus_in_GPa": 227}, "notes_on_the_results": {"notes": ["Elastic constants in GPa (atoms relaxed under strains of about 1%, x along a and y in the plane of a and b): C₁₁ = 306, C₁₂ = 82.0, C₁₃ = 52.8, C₂₂ = 242, C₂₃ = 36.6, C₃₃ = 311, C₄₄ = 130, C₅₅ = 59.9, C₆₆ = 73.2.", "A polycrystal, by Hill's mean: bulk modulus 133 GPa, shear modulus 93.6 GPa, Young's modulus 227 GPa, Poisson's ratio 0.21."]}, "run_times": {"this_calculation": ["Our DFT code, RPBE relaxation in a fixed cell for the elastic constants, 7 runs (10 atoms, 160 k-points): from 10 s (3 steps) to 23 s (5 steps) on 4 vCPUs (AMD EPYC), summing to 2.0 min."]}}